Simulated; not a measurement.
{"formula": "Ag2CuNiF6", "space_group": "P2_1/c", "property": "altermagnetism and spin splitting", "method": {"name": "r²SCAN+U (U = 3 eV on Cu and 2.4 eV on Ni)", "program": "dft", "known_error": "Its classing of a given order agreed with a second analysis for all 137 antiferromagnets in our tests, and r²SCAN overstated the largest splitting by 40% in the one metal that we set against photoemission (Yang et al., arXiv:2405.12575)."}, "notes": ["In the calculated order, spins are opposed in all of the Cu–Ni pairs at 3.82 Å and in none at 4.19 Å. The real crystal's pattern can be another.", "The remaining notes are on the crystal's structure and ground state.", "In our tests on five chlorides and bromides, the gap in r²SCAN with a U was up to 1.5 eV too narrow. We have tested no fluoride, whose gap may be several eV too narrow.", "r²SCAN+U can choose the wrong magnetic order, or give one to a crystal that really has none.", "Where Cu is beyond divalent, the gap and the moments can be false: r²SCAN with a U gave both to LaCuO₃, whose films are paramagnetic metals (Wang et al., arXiv:2504.07369, 2025)."], "values": {"is_altermagnet": true, "largest_spin_moment_within_a_sphere_μB": 1.73, "wave_type": "d", "mean_splitting_in_the_top_1_eV_of_filled_states_eV": 0.006, "mean_splitting_in_the_bottom_1_eV_of_empty_states_eV": 0.002, "largest_splitting_in_those_filled_states_eV": 0.045, "is_clearly_below_other_sorts_of_order": true, "best_other_order_less_best_altermagnet_meV_per_magnetic_atom": 0.9}, "structure": {"cell": {"a": 5.401, "b": 5.411, "c": 9.986, "beta": 123.04}, "sites": [["Ag", "4e", 0.2563, 0.0285, 0.7498], ["Cu", "2a", 0, 0, 0], ["Ni", "2d", 0.5, 0, 0.5], ["F", "4e", 0.2074, 0.0127, 0.2663], ["F", "4e", 0.2218, 0.7041, 0.0295], ["F", "4e", 0.3261, 0.1934, 0.0303]], "relaxed_in": "r²SCAN+U (U = 3 eV on Cu and 2.4 eV on Ni)", "starting_structure": "a calculated one from the Alexandria database"}, "ground_state": {"method": "r²SCAN+U", "program": "dft", "energy_above_hull_meV_per_atom": 4, "magnetic_order": "antiferromagnetic"}, "notes_on_the_results": {"notes": ["It is an altermagnet, of d-wave type. No translation or inversion takes one spin's atoms to the other's, but a twofold screw rotation does. So the two spins' bands are split, with a sign that changes across two surfaces through Γ. Of the orders that were searched, the best that isn't an altermagnet lies 0.9 meV per Cu or Ni atom higher. That compares the best order of each sort on the structure and k-points of the search's rougher runs, and so leaves out what each gains by relaxing. An order that alternates from cell to cell is no altermagnet. For each of the 7 distinct ways to double the cell, the one that is most like this order was also run, with no atom moved from this order's own relaxed structure. The lowest of those, which alternates across the (001) planes, lies 0.9 meV per Cu or Ni atom higher. The energy that is given for the best other order counts the lowest of the doubled cells too.", "The splittings leave out spin–orbit coupling, and are between each band and the same band of the other spin at its k-point. A mean splitting is over a mesh of 1,009 k-points that is skewed to keep off the planes where symmetry allows no splitting. The largest splitting found in the top 1 eV of the filled states is 0.045 eV, between −0.72 and −0.67 eV from the valence top, at a point near k = (0.18, 0.21, 0.22). Bands are paired in order of energy, which understates a splitting where they cross. Here k is in the reciprocal axes of the conventional cell."]}, "run_times": {"this_property": ["r²SCAN+U single point with band energies, 2 runs (20 atoms, 150 k-points, bands at 252 k-points, spin-polarised): 57 to 67 s each on 16 vCPUs (AMD EPYC).", "r²SCAN+U single point, 8 runs (spin-polarised): from 25 s (20 atoms, 96 k-points) to 90 s (40 atoms, 48 k-points) on 16 vCPUs (AMD EPYC), summing to 7.9 min.", "Together these used 2.7 vCPU-hours."]}}